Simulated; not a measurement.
{"formula": "Mg3(AsO4)2", "space_group": "P2_1/c", "property": "dielectric response", "method": {"name": "r²SCAN perturbation theory, at 0 K", "program": "dft", "known_error": "In our tests against measurements, in r²SCAN, electronic permittivities of main-group and closed-shell compounds were typically 4% too high (65 crystals), and static ones under 20 were 4% off (85, mostly measured at room temperature)."}, "notes": ["The indices and the reflectance, at normal incidence, hold well below the gap and above the vibrations, and the polarisability is by Clausius and Mossotti's relation. A single permittivity is a mean over directions, and the single index and the reflectance follow from the mean electronic permittivity. The principal indices are listed lowest first, and the birefringence is their spread.", "Tensors have x along a and y in the plane of a and b, and a Born tensor is that of the atom at its site's listed position, with a row for each direction of the field. An element's sites are numbered in the structure's order.", "The listed frequencies are harmonic, at Γ and transverse, with each degenerate set given once. Stability away from Γ wasn't calculated.", "The remaining notes are on the crystal's structure and ground state.", "The gap in r²SCAN is typically 20 to 30% too narrow, by our tests."], "caution": "The crystal's structure or ground state is in some doubt; see the notes after the results.", "structure": {"cell": {"a": 5.313, "b": 8.326, "c": 9.012, "beta": 120.39}, "sites": [["Mg", "2a", 0, 0, 0], ["Mg", "4e", 0.0028, 0.1428, 0.6033], ["As", "4e", 0.349, 0.6961, 0.3054], ["O", "4e", 0.1727, 0.6244, 0.7413], ["O", "4e", 0.2014, 0.5654, 0.1403], ["O", "4e", 0.2652, 0.6474, 0.4573], ["O", "4e", 0.2899, 0.199, 0.115]], "relaxed_in": "r²SCAN", "starting_structure": "a calculated one from the Materials Project"}, "values": {"static_permittivity": 5.6, "electronic_permittivity": 2.62, "ionic_permittivity": 2.98, "refractive_index": 1.62, "principal_refractive_indices": [1.6, 1.613, 1.64], "birefringence": 0.04, "reflectance_below_the_gap": 0.056, "electronic_polarisability_Å3_per_formula_unit": 14.4, "static_permittivity_tensor": [[5.77, 0, 0.23], [0, 5.38, 0], [0.23, 0, 5.65]], "electronic_permittivity_tensor": [[2.69, 0, -0.01], [0, 2.56, 0], [-0.01, 0, 2.6]], "born_charges_e": [{"site": "Mg1", "mean": 2.27, "tensor": [[2.28, 0.1, 0.26], [-0.04, 2.36, -0.36], [-0.18, 0.34, 2.16]]}, {"site": "Mg2", "mean": 2.02, "tensor": [[2.1, 0.02, -0.12], [-0.3, 2.03, -0.02], [0.01, 0.08, 1.92]]}, {"site": "As", "mean": 3.27, "tensor": [[3.44, 0.01, -0.09], [-0.02, 3.1, 0.02], [-0.03, -0.11, 3.28]]}, {"site": "O1", "mean": -1.55, "tensor": [[-1.42, -0.2, 0.08], [-0.35, -1.76, -0.37], [0.08, -0.35, -1.48]]}, {"site": "O2", "mean": -1.65, "tensor": [[-1.13, -0.08, 0.03], [-0.2, -1.81, -0.46], [-0.06, -0.39, -2.01]]}, {"site": "O3", "mean": -1.6, "tensor": [[-1.87, -0.12, 0.42], [-0.15, -1.38, 0.17], [0.53, 0.24, -1.54]]}, {"site": "O4", "mean": -1.62, "tensor": [[-2.26, 0.09, -0.45], [0.08, -1.35, -0.02], [-0.44, -0.12, -1.26]]}], "infrared_active_frequencies_cm-1": [94, 134, 135, 156, 170, 185, 216, 228, 236, 258, 263, 268, 283, 289, 302, 328, 333, 341, 357, 362, 371, 404, 410, 413, 443, 479, 487, 494, 505, 556, 564, 792, 799, 849, 849, 858, 866, 883, 892], "permittivity_that_each_adds": [0.02, 0.03, 0.01, 0.01, 0.04, 0.05, 0.0, 0.0, 0.04, 0.09, 0.01, 0.18, 0.15, 0.17, 0.31, 0.01, 0.04, 0.0, 0.5, 0.03, 0.01, 0.15, 0.07, 0.03, 0.03, 0.02, 0.09, 0.22, 0.1, 0.11, 0.03, 0.1, 0.03, 0.1, 0.03, 0.0, 0.11, 0.03, 0.0], "other_optical_frequencies_cm-1": [104, 113, 119, 139, 144, 162, 175, 207, 225, 232, 258, 261, 304, 304, 316, 325, 350, 355, 389, 407, 445, 453, 467, 468, 492, 512, 524, 532, 782, 837, 845, 849, 878, 901, 905, 933], "highest_polar_longitudinal_frequency_cm-1": 951}, "ground_state": {"method": "r²SCAN", "program": "dft", "energy_above_hull_meV_per_atom": 7, "magnetic_order": "none"}, "notes_on_the_results": {"notes": ["Of the 2.98 that the ions add to the mean permittivity, 0.50 comes from the vibration at 357 cm⁻¹ (kinetic energy 49% O and 45% Mg) and 0.31 from that at 302 cm⁻¹ (48% O and 47% Mg). The lowest vibration that adds 0.1 or more is at 268 cm⁻¹ (47% Mg, 42% O and 10% As), and adds 0.18. The polar vibrations' mean frequency, weighted by what each adds and taken over inverse squares, is 347 cm⁻¹. That leaves out those under 170 cm⁻¹, which together add only 0.08.", "The lowest optical vibration's kinetic energy is 49% O, 32% As and 19% Mg, and the highest one's 84% O and 15% As.", "The structure's symmetry forbids piezoelectricity.", "The remaining notes are on the crystal's structure and ground state.", "The crystal lies 7 meV per atom above another structure of this formula, one from the Materials Project in space group I-4."]}, "run_times": {"this_property": ["r²SCAN DFPT Γ-point phonons, permittivity and Born charges with their ground state (26 atoms, 36 k-points, further k-points of its own for the field's response): 2.1 min on 16 vCPUs (Intel Xeon)."]}}